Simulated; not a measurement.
{"formula": "KCrMo2O8", "space_group": "P-3m1", "property": "electric field gradients and quadrupole couplings", "method": {"name": "r²SCAN+U (U = 1 eV on Cr and 2.7 eV on Mo)", "program": "dft", "known_error": "In our tests on 74 crystals, none a known magnet or with a U, 83 quadrupole couplings lay typically 10% from the measured ones, but small ones can be far off, and in four salts with nearly degenerate d orbitals Fe's Mössbauer splittings were mostly 1.6 to 3 times too large."}, "notes": ["The gradients are for atoms at rest. Vzz is the tensor's principal value of largest size. A coupling is the size of eQVzz/h, for the isotope's tabulated quadrupole moment Q (Stone, IAEA, INDC(NDS)-0833, 2021). A site's number counts its element's sites in the structure's order.", "The gradients are those of the magnetic state, whose order, uneven filling of the orbitals or slight distortion can give a site a gradient or an asymmetry that the structure's symmetry forbids. Where it makes a site's atoms differ, the largest is given. An NQR line leaves out the hyperfine field of that order, which would split it.", "The remaining notes are on the crystal's structure and ground state.", "In our tests on oxides, the gap in r²SCAN with a U missed measured ones by 0.5 eV on average, and was about as often too wide as too narrow.", "r²SCAN+U can choose the wrong magnetic order, or give one to a crystal that really has none."], "values": {"sites": {"K": {"Vzz_1e21_V_per_m2": -2.7, "asymmetry": 0.0, "Vzz_axis": "along c", "isotope": "39K", "quadrupole_coupling_size_MHz": 3.93, "highest_NQR_line_MHz": 1.97}, "Cr": {"Vzz_1e21_V_per_m2": -0.33, "asymmetry": 0.18, "isotope": "53Cr", "quadrupole_coupling_size_MHz": 1.18, "highest_NQR_line_MHz": 0.594}, "Mo": {"Vzz_1e21_V_per_m2": 1.41, "asymmetry": 0.03, "isotope": "95Mo", "quadrupole_coupling_size_MHz": 0.751, "highest_NQR_line_MHz": 0.225}, "O1": {"Vzz_1e21_V_per_m2": 1.2, "asymmetry": 0.0, "isotope": "17O", "quadrupole_coupling_size_MHz": 0.745, "highest_NQR_line_MHz": 0.224}, "O2": {"Vzz_1e21_V_per_m2": 4.73, "asymmetry": 0.29, "isotope": "17O", "quadrupole_coupling_size_MHz": 2.93, "highest_NQR_line_MHz": 0.864}}}, "structure": {"cell": {"a": 5.651, "c": 7.033}, "sites": [["K", "1a", 0, 0, 0], ["Cr", "1b", 0, 0, 0.5], ["Mo", "2d", "1/3", "2/3", 0.2556], ["O", "2d", "1/3", "2/3", 1.0106], ["O", "6i", 0.1607, 0.8393, 0.3345]], "relaxed_in": "r²SCAN+U (U = 1 eV on Cr and 2.7 eV on Mo)", "starting_structure": "a calculated one from the Open Quantum Materials Database"}, "ground_state": {"method": "r²SCAN+U", "program": "dft", "energy_above_hull_meV_per_atom": 6, "magnetic_order": "antiferromagnetic"}, "notes_on_the_results": {"notes": ["The remaining notes are on the crystal's structure and ground state.", "The crystal lies 6 meV per atom above another structure of this formula, one from the Materials Project in space group C2/c."]}, "run_times": {"this_property": ["r²SCAN+U single point with electric field gradients (24 atoms, 144 k-points, spin-polarised): 36 s on 16 vCPUs (AMD EPYC)."]}}